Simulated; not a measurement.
{"reaction": "WF5 → WF4 + F", "what": "Loss of F from tungsten pentafluoride as a radical, in the gas", "about": "Each species is calculated as one uncharged molecule in vacuum, in its lowest form found, whatever its form in a real solid, liquid or vapour. Molecules are chosen to fill series, and some have never been made.", "series": ["Loss of F from MF5 as a radical, in the gas", "Loss of X from WX5 as a radical, in the gas", "Loss of F from WFₙ as a radical, in the gas"], "method": {"program": "The DFT code, in Gaussian basis sets, with all electrons and scalar relativity (X2C).", "structures": "Shapes, conformers and spins were searched with the learned potential OrbMol-v2. The lowest few of each spin were then relaxed in PBE0-D3(BJ), which also gave the harmonic vibrations. That used x2c-TZVPPall on C and H, and the energies' basis on other atoms.", "energies": "Single points on those structures, each with a search for lower electronic states, in x2c-TZVPPall (quadruple zeta from K on) with added diffuse functions, and with no counterpoise correction. Open shells are unrestricted, and so is a singlet where that lowers it. Each species has the spin that is lowest in ωB97M-V, which is the main method. ωB97M(2) is a double hybrid. Its second-order term can fail badly for a partly filled d shell, above all in the first row.", "CCSD(T)": "On restricted Hartree–Fock orbitals, in x2c-TZVPPall, plus MP2's change on going to x2c-QZVPPall with added diffuse functions. Hf to Hg instead have cc-pwCVTZ-PP and cc-pwCVQZ-PP, with core potentials. The valence is correlated, with any shells just under it, and the rest is frozen. It isn't extrapolated to a complete basis.", "thermal_terms": "An ideal gas at 1 bar, of rigid rotors with PBE0-D3(BJ)'s unscaled harmonic vibrations. The entropy of modes under about 100 cm⁻¹ is damped by Grimme's formula. Only one conformer counts, so entropies and free energies of floppy molecules are rough. All the methods share these terms, and the spin–orbit shift.", "charges_and_bond_orders": "Intrinsic charges and spin populations come from the DFT code's own form of intrinsic atomic orbitals, and bond orders are Wiberg–Mayer indices in similar orbitals.", "spin_orbit_coupling": "Its shift is that of self-consistent two-component PBE0, in a triple-zeta basis with spin–orbit core potentials on heavy atoms. A light degenerate radical has its first-order lowering instead, and a free F, Cl or Br atom has its hydride's shift plus that lowering (an atom's from the DFT code's built-in PBE atom)."}, "check_against_measurements": "On 30 measured transition metals' bond enthalpies (nearly all to F, Cl or methyl, and none of them to Zr or Hf), ωB97M-V is off by a mean of 18 kJ/mol (4.8%), and passes the marks that were set beforehand. Its changes between like molecules are 23% off, and 47 of the 49 clear ones have the right sign. The other methods' mean errors are PBE0-D3(BJ) 3.7%, r²SCAN-D4 6.2%, ωB97M(2) 5.3%, CCSD(T) 3.8% on 25. CCSD(T)'s leaves out 1 case with a free Cu atom or opposed spins, withheld by a rule made after this check showed that such values can be far off.", "check_of_the_search": "Of 139 random reactions that were searched again, with 2.5 times the effort and other random starts, 0 of 263 species and 2 of 32 saddles came out over 4 kJ/mol lower. The largest fall in a barrier was 41 kJ/mol (13%). The reaction enthalpies moved by a mean of 0.1 kJ/mol (0.04%). That leaves out 1 whose repeat hadn't ended.", "products_less_reactants": {"enthalpy_at_298_K_kJ_per_mol": {"ωB97M-V": 443.8, "PBE0-D3(BJ)": 453.0, "r²SCAN-D4": 470.1, "ωB97M(2)": 439.6, "CCSD(T)": 437.4}, "agreement": "The 5 values agree on its sign. They span 33 kJ/mol, or 7% of ωB97M-V's.", "its_parts_kJ_per_mol": {"ωB97M-V electronic energy": 449.2, "spin–orbit shift": -2.9, "PBE0-D3(BJ) zero-point energy": -4.8, "heating to 298 K": 2.3}, "PBE0-D3(BJ)_entropy_at_298_K_J_per_mol_K": 116, "ωB97M-V_Gibbs_energy_at_1_bar_kJ_per_mol": {"298 K": 409, "500 K": 385, "700 K": 360}, "D3(BJ)_dispersion's_part_of_PBE0's_value_kJ_per_mol": 2.3}, "the_broken_bond_in_PBE0-D3(BJ)": {"ligand": "F", "distances_Å": {"W–F": 1.882}, "bond_order": 0.73, "relaxed_force_constant_N_per_m": 450, "ligand's_intrinsic_charge_e": -0.5, "ligand's_Bader_charge_e": -0.65, "electronic_energy_to_part_the_unrelaxed_fragments_kJ_per_mol": 584, "their_relaxation_afterwards_kJ_per_mol": {"the rest": -126, "the ligand": 0}}, "ceilings_on_the_rate": {"method": "A rough ceiling, as no path was searched: the equilibrium constant, times the rate at which the two products would rejoin if every collision of hard spheres 5 Å across did so, and at most kT/h. A barrier to rejoining, a change of spin or the need to line up makes the real rate lower, perhaps by powers of ten. It's the forward rate alone, in the high-pressure limit, so a small molecule at a reactor's pressure can be far slower, and a surface far faster. The rates aren't checked against measurements, and an error of 10 kJ/mol changes one 8-fold at 300 °C. The methods share their entropies, whose error can be tenfold too, and isn't in the spread.", "200 °C": {"log10_of_the_rate_per_s": {"ωB97M-V": -32.9, "PBE0-D3(BJ)": -33.9, "r²SCAN-D4": -35.8, "ωB97M(2)": -32.4, "CCSD(T)": -32.2}, "spread_across_methods_in_powers_of_ten": 3.6, "in_ωB97M-V": {"set_by": "the products' parting", "ΔH_kJ_per_mol": 444, "log10_of_the_prefactor_of_exp(−ΔH/RT)_per_s": 16.1}}, "300 °C": {"log10_of_the_rate_per_s": {"ωB97M-V": -24.3, "PBE0-D3(BJ)": -25.2, "r²SCAN-D4": -26.7, "ωB97M(2)": -23.9, "CCSD(T)": -23.7}, "spread_across_methods_in_powers_of_ten": 3.0, "in_ωB97M-V": {"set_by": "the products' parting", "ΔH_kJ_per_mol": 444, "log10_of_the_prefactor_of_exp(−ΔH/RT)_per_s": 16.1}}, "400 °C": {"log10_of_the_rate_per_s": {"ωB97M-V": -18.3, "PBE0-D3(BJ)": -19.0, "r²SCAN-D4": -20.3, "ωB97M(2)": -18.0, "CCSD(T)": -17.8}, "spread_across_methods_in_powers_of_ten": 2.5, "in_ωB97M-V": {"set_by": "the products' parting", "ΔH_kJ_per_mol": 444, "log10_of_the_prefactor_of_exp(−ΔH/RT)_per_s": 16.1}}}, "species": [{"species": "WF5", "name": "tungsten pentafluoride", "formula": "F5W", "spin": "doublet", "⟨S²⟩_in_ωB97M-V": 0.752, "starts_relaxed": {"by the learned potential": 16, "by DFT, until clearly higher": 5}, "in_PBE0-D3(BJ)": {"bonds_to_the_centre": [{"ligand": "F", "count": 2, "distances_Å": {"W–F": 1.826}, "bond_order": 0.88, "relaxed_force_constant_N_per_m": 272, "ligand's_intrinsic_charge_e": -0.42}, {"ligand": "F", "count": 2, "distances_Å": {"W–F": 1.882}, "bond_order": 0.73, "relaxed_force_constant_N_per_m": 450, "ligand's_intrinsic_charge_e": -0.5}, {"ligand": "F", "count": 1, "distances_Å": {"W–F": 1.805}, "bond_order": 0.89, "relaxed_force_constant_N_per_m": 545, "ligand's_intrinsic_charge_e": -0.4}], "angles_degrees": {"F–W–F": [90, 109, 125, 126, 179]}, "centre's_charge_e": {"intrinsic": 2.25, "Bader": 3.08}, "centre's_intrinsic_spin_population": 0.84, "dipole_moment_D": 0.73, "highest_filled_level_eV": -6.92, "orbital_gap_eV": 3.11, "zero_point_energy_kJ_per_mol": 27.9, "entropy_at_298_K_J_per_mol_K": 373, "strongest_harmonic_infrared_bands_[cm⁻¹,km/mol]": [[194, 22], [647, 177], [663, 285], [748, 157], [760, 21]], "atoms_Å": "W 0.000 0.000 0.000; F -0.777 -0.632 -1.526; F -0.736 -1.440 0.963; F 1.660 -0.736 0.181; F 0.746 1.425 -0.978; F -0.762 1.170 1.144"}}, {"species": "WF4", "name": "tungsten tetrafluoride", "formula": "F4W", "spin": "singlet", "spins_tried": ["singlet", "triplet"], "electronic_energies_of_other_low_spins_over_this_one_kJ_per_mol": {"triplet": {"ωB97M-V": 52.8, "PBE0-D3(BJ)": 37.0, "r²SCAN-D4": 46.2, "ωB97M(2)": 64.7}}, "starts_relaxed": {"by the learned potential": 34, "by DFT, until clearly higher": 10}, "in_PBE0-D3(BJ)": {"bonds_to_the_centre": [{"ligand": "F", "count": 4, "distances_Å": {"W–F": 1.821}, "bond_order": 0.88, "relaxed_force_constant_N_per_m": 532, "ligand's_intrinsic_charge_e": -0.42}], "angles_degrees": {"F–W–F": [92, 159]}, "centre's_charge_e": {"intrinsic": 1.69, "Bader": 2.49}, "dipole_moment_D": 0.0, "highest_filled_level_eV": -7.31, "orbital_gap_eV": 3.95, "zero_point_energy_kJ_per_mol": 23.1, "entropy_at_298_K_J_per_mol_K": 331, "strongest_harmonic_infrared_bands_[cm⁻¹,km/mol]": [[167, 3], [192, 33], [700, 15], [724, 439]], "atoms_Å": "W 0.000 0.000 0.000; F 0.075 -1.737 -0.541; F 0.448 1.759 0.153; F 0.791 -0.401 1.591; F -1.314 0.378 -1.203"}}, {"species": "F", "name": "fluorine atom", "formula": "F", "smiles": "[F]", "spin": "doublet", "⟨S²⟩_in_ωB97M-V": 0.752}], "run_times": ["search over shapes, conformers and spins, with the learned potential OrbMol-v2, 2 runs (5 to 6 atoms): 25 to 29 s each on 4 vCPUs (AMD EPYC).", "PBE0-D3(BJ) relaxations and vibrations, in the DFT code, 3 runs (1 to 6 atoms): 4 to 1,628 s each on 4 vCPUs (AMD EPYC).", "single points in four functionals, with PBE0's charges and bond orders, in the DFT code, 4 runs (1 to 6 atoms): 3 to 210 s each on 4 vCPUs (AMD EPYC).", "PBE0 single points without and with spin–orbit coupling, in the DFT code, 3 runs (2 to 6 atoms): 3 to 35 s each on 4 vCPUs (AMD EPYC).", "CCSD(T) in a triple-zeta basis, and MP2 in a quadruple-zeta one, in the DFT code (6 atoms): 285 s on 16 vCPUs (AMD EPYC).", "CCSD(T) in a triple-zeta basis, and MP2 in a quadruple-zeta one, in the DFT code (5 atoms): 43 s on 8 vCPUs (AMD EPYC).", "CCSD(T) in a triple-zeta basis, and MP2 in a quadruple-zeta one, in the DFT code (1 atoms): 4 s on 4 vCPUs (AMD EPYC).", "PBE0-D3(BJ) single points of the two unrelaxed fragments, in the DFT code (5 atoms): 43 s on 4 vCPUs (AMD EPYC)."]}